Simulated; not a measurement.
{"formula": "ThAs", "space_group": "Fm-3m", "property": "phonon-limited electrical resistivity", "method": {"name": "Harmonic phonons and their coupling to the electrons by linear response in r²SCAN, without spin–orbit coupling, and then the Boltzmann equation, whose result our own script scales to the converged plasma energy", "program": "dft", "known_error": "In our tests it gave 0.35 to 1.6 times the measured resistivities of 37 compounds, and typically 0.85 times."}, "notes": ["The mesh of phonons stands for a supercell 13 Å wide. The electrons' smearing of 0.4 eV, with which the phonons were calculated, can hide a weak charge-density wave. For the sums over the Fermi surface, the phonons and their coupling were interpolated onto a much denser mesh.", "The wire is a square one along an edge of the cubic cell, whose walls scatter every electron diffusely. Wires in other directions may differ: in our two tests on cubic metals, they gave up to 7% more in NiAl, and about twice as much in ReO₃.", "In our tests on 20 superconductors, λ in r²SCAN was typically 1.5 times the value inferred from experiment."], "caution": "Some of these results are doubtful; see the notes after them.", "structure": {"cell": {"a": 5.992}, "sites": [["Th", "4a", 0, 0, 0], ["As", "4b", 0.5, 0.5, 0.5]], "relaxed_in": "r²SCAN+rVV10", "starting_structure": "a measured one from the Crystallography Open Database"}, "values": {"resistivity_300K_microohm_cm": 18, "resistivity_rise_300K_percent_per_K": 0.35, "resistivity_77K_microohm_cm": 3.3, "resistivity_of_8nm_wire_along_best_of_three_axes_300K_microohm_cm": 27, "current_weighted_mean_free_path_300K_nm": 7.2, "drude_lifetime_300K_fs": 9.7, "electronic_thermal_conductivity_by_wiedemann_franz_300K_W_per_m_K": 42, "plasma_energy_eV": 5.4, "root_mean_square_fermi_speed_1e6_m_per_s": 0.63, "states_of_both_spins_at_fermi_level_per_eV_per_atom": 0.75, "electron_phonon_coupling_lambda": 0.4, "transport_electron_phonon_coupling": 0.48, "phonon_energy_below_which_half_of_the_transport_coupling_lies_meV": 11, "phonon_energy_below_which_half_of_the_resistivity_at_77K_lies_meV": 11}, "ground_state": {"method": "r²SCAN+rVV10", "program": "dft", "energy_above_hull_meV_per_atom": 0, "magnetic_order": "none"}, "notes_on_the_results": {"notes": ["The values aren't for the structure given, but for the one to which it relaxes again in r²SCAN without dispersion forces, where its volume is 1.0% larger.", "The density of states is averaged over much less than 0.1 eV, and a mean over that range differs from it.", "In μΩ cm, the resistivity is 1207 times the transport coupling, λ_tr, over the square of the plasma energy in eV, times 0.98 for how fully 300 K excites the phonons, and times 0.89 for the rest: the current favours the states that scatter least, and the bands change within kT of the Fermi level. The rise with temperature and the value at 77 K are by Ziman's formula, which at 77 K lay 10 to 80% above the full Boltzmann equation in our tests.", "The mean free path isn't scaled to the converged plasma energy, and its convergence with the mesh for the Fermi surface wasn't checked. With an eighth of the points on the mesh for the Fermi surface, the resistivity comes out 1% lower, and the wire's differs by 1%. The density of states on the mesh for the Fermi surface is 4% above the converged one, so λ is probably about as much too high. The figure that is given for the states at the Fermi level is the converged one, and not the mesh's. The phonons' own mesh wasn't refined. The phonons were calculated directly at none of the wavevectors that would double the primitive cell, so an instability there could be missed.", "The Fermi level lies on a narrow peak, where the density of states is 25% above its mean over about 0.2 eV either way. The smeared phonons don't feel that peak, and scattering would wash it out, so λ may be too high. Spin–orbit coupling is left out, which may matter with Th."]}, "run_times": {"this_property": ["r²SCAN single point (2 atoms, 6×6×6 k-mesh): 4 s on 4 vCPUs (Intel Xeon).", "r²SCAN relaxation, 2 runs (2 atoms): 8 s (16×16×16 k-mesh, 2 steps) and 10 s (12×12×12 k-mesh, 4 steps) on 4 vCPUs (Intel Xeon).", "r²SCAN DFPT electron–phonon coupling with its ground state, Boltzmann resistivity and Eliashberg equations (2 atoms, 9×9×9 k-mesh, 3×3×3 q-mesh, 24×24×24 fine k- and q-mesh): 1.8 min on 16 vCPUs (AMD EPYC).", "Together these used 31 vCPU-minutes."]}}